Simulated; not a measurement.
{"formula": "CsCl", "space_group": "Pm-3m", "property": "the electronic permittivity and Born charges in a chosen functional, on the same structure", "method": {"name": "the electrons' response, starting from the crystal as relaxed in r²SCAN+rVV10", "program": "our DFT code", "settings": {"functional": "r2scan"}, "run_in": "r²SCAN", "as_run": ["Our DFT code calculated the response to a field by perturbation theory in r²SCAN, on the structure from r²SCAN+rVV10."], "by_quantity": ["birefringence: r²SCAN, on the structure from r²SCAN+rVV10, of the electrons alone, at long wavelengths; in size", "electronic permittivity: r²SCAN, on the structure from r²SCAN+rVV10", "refractive index: r²SCAN, on the structure from r²SCAN+rVV10, of the electrons alone, at long wavelengths"], "in_general": "Perturbation theory in the chosen functional, with no U, gives the electrons' response to a uniform field, with local fields and exchange and correlation. The structure and magnetic order stay the ground state's, so a difference between functionals is the electrons' alone. Against about 20 crystals' measurements, the mean permittivity in PBEsol was typically 10% high, in r²SCAN 4% high and in HSE06 2% off, more at narrow gaps. Our DFT code, or in a repeat VASP, gives the permittivity and the Born charges, and our own scripts impose the crystal's symmetry and the charges' sum rule, and take square roots for the indices."}, "notes": ["Our DFT code calculated the response to a field by perturbation theory in r²SCAN, on the structure from r²SCAN+rVV10."], "values": {"electronic_permittivity_in_r²SCAN": 2.77, "refractive_index_in_r²SCAN": 1.665, "birefringence_in_r²SCAN": 0}, "structure": {"cell": {"a": 4.085}, "sites": [["Cs", "1a", 0, 0, 0], ["Cl", "1b", 0.5, 0.5, 0.5]], "relaxed_in": "r²SCAN+rVV10", "starting_structure": "a measured one from the Crystallography Open Database"}, "notes_on_the_results": {"notes": ["Electronic permittivity ε∞, with the ions held: 2.77. Well below the gap and above the vibrations, the mean gives a refractive index of 1.665.", "Born charges in e, as means over directions: Cs +1.31, Cl −1.31."]}, "run_times": {"this_calculation": ["Our DFT code, r²SCAN single point (2 atoms, 128 k-points): 3 s on 4 vCPUs (Intel Xeon).", "Our DFT code, r²SCAN DFPT permittivity and Born charges with their ground state (2 atoms, 128 k-points, 128-point k-mesh for the field's response in a reduced basis): 45 s on 4 vCPUs (Intel Xeon).", "Together these used 3.2 vCPU-minutes."]}}